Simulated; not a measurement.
{"property": "formation energy of a vacancy, by several methods", "host": "KI", "host_structure": "rock-salt", "defect": "neutral vacancy of I", "charge": 0, "unpaired_electrons": 1, "definition": "The energy to take one atom of I out of the crystal and into half a free I₂ molecule, which each method calculates in a box of 11 Å at Γ, with no empirical correction. The vacancy was relaxed from one slightly shaken start, and no other form or spin was sought. The neutral state needn't be the stable one.", "in_every_method": "The structures are r²SCAN's, in fixed supercells on the host's r²SCAN lattice, and the other methods' values are at those. A method shares the doubts of those that it builds on. There is no zero-point, thermal or spin–orbit term, and the two functionals have no added dispersion term. The number of unpaired electrons is held.", "check_against_measurements": "The measured energies are few and unsure, and were converted to these references. Those of O vacancies are in MgO, SrO, BaO, Cu₂O and ThO₂, where ThO₂'s is of an ionised vacancy, and the methods agree far better with each other than with MgO's, BaO's and ThO₂'s. Those of F centres are in CsCl, CsBr and CsI.", "methods": [{"method": "r²SCAN", "program": "dft", "how": "Plane-wave PAW DFT at 520 eV, in 216 sites. The structures were relaxed with Γ alone, and the value is from single points with one mean-value k-point.", "known_error": "It missed 5 measured O vacancies by 0.98 eV on average (at worst 1.89 too low), and 3 F centres by 0.27.", "formation_energy_eV": 4.06}, {"method": "HSE06", "program": "dft", "how": "r²SCAN's value, plus the change from r²SCAN to HSE06 in self-consistent single points, in 64 sites at 520 eV with one mean-value k-point.", "known_error": "It missed 5 measured O vacancies by 1.25 eV on average (at worst 2.31 too low), and 3 F centres by 0.53.", "formation_energy_eV": 3.84}, {"method": "RPA+ on r²SCAN's orbitals", "program": "dft", "how": "r²SCAN's value, plus the change from r²SCAN to exact exchange with random-phase correlation and a local short-range correction, evaluated once on r²SCAN's orbitals. That is for the whole cell of 64 sites at 500 eV, without the cores' correlation, at the one k-point (½, ½, 0).", "known_error": "It missed 5 measured O vacancies by 0.90 eV on average (at worst 1.82 too low), and 3 F centres by 0.13.", "formation_energy_eV": 4.18, "each_run_with_its_scf": ["55.3 minutes on 32 vCPUs, with 19 GiB", "30.4 minutes on 32 vCPUs, with 24 GiB", "0.5 minutes on 32 vCPUs, with 3 GiB"]}, {"method": "RPA+ on HSE06's orbitals", "program": "dft", "how": "HSE06's value, plus the change from HSE06 to exact exchange with random-phase correlation and a local short-range correction, evaluated once on HSE06's orbitals. That is for the whole cell of 64 sites at 500 eV, without the cores' correlation, at the one k-point (½, ½, 0).", "known_error": "It missed 5 measured O vacancies by 0.86 eV on average (at worst 1.76 too low), and 3 F centres by 0.12.", "formation_energy_eV": 4.2, "each_run_with_its_scf": ["62.1 minutes on 32 vCPUs, with 29 GiB", "41.9 minutes on 32 vCPUs, with 39 GiB", "0.6 minutes on 32 vCPUs, with 4 GiB"]}, {"method": "CCSD(T) embedded in RPA+", "program": "dft", "how": "The value in RPA+ on HSE06's orbitals, plus the change when coupled cluster with singles, doubles and perturbative triples replaces it for 56 electrons on and around 1 I and 6 K in the perfect crystal, and for the same region with its defect, in the same cell and at the same k-point. It keeps about 8 to 11 virtual natural orbitals for each occupied one, with an MP2 correction for more. The rest of the crystal stays in RPA+. The molecule is wholly in CCSD(T).", "known_error": "It missed 5 measured O vacancies by 0.84 eV on average (at worst 1.71 too low), and 3 F centres by 0.05. More virtual orbitals raised MgO's by 0.03 eV, but a Schottky pair's in NaCl by 0.27. No larger region was tried, and it could move a value by tenths of an eV.", "formation_energy_eV": 4.26, "each_run_with_its_scf_and_rpa": ["46.5 minutes on 60 vCPUs, with 71 GiB", "49.6 minutes on 60 vCPUs, with 84 GiB", "0.6 minutes on 32 vCPUs, with 4 GiB", "1.4 minutes on 32 vCPUs, with 7 GiB"]}], "warnings_in_those_runs": {"datasets_by_core": "the datasets of I don't use the default core.", "correlation_precision": "With these settings, the correlated method runs partly below double precision."}, "structures": {"about": "r²SCAN's places in the smaller cell, in Å, of the atoms near the change, in the perfect crystal and then with each defect. A star marks CCSD(T)'s region.", "unit_cell_ang": [[7.1, 0.0, 0.0], [0.0, 7.1, 0.0], [0.0, 0.0, 7.1]], "supercell_ang": [[14.2, 0.0, 0.0], [0.0, 14.2, 0.0], [0.0, 0.0, 14.2]], "atoms": ["I* 0.00 0.00 0.00 → absent", "K* 0.00 -3.55 0.00 → 0.00 -3.51 0.00", "K* -3.55 0.00 0.00 → -3.51 0.00 0.00", "K* 0.00 0.00 -3.55 → 0.00 0.00 -3.52", "K* 0.00 0.00 3.55 → 0.00 0.00 3.52", "K* 3.55 0.00 0.00 → 3.52 0.00 0.00", "K* 0.00 3.55 0.00 → 0.00 3.52 0.00"]}, "run_times": ["r²SCAN relaxation of the crystal, in the DFT code (8 atoms): 14 s on 16 vCPUs (AMD EPYC).", "r²SCAN relaxation, in the DFT code, 3 runs (2 to 215 atoms): 7 to 224 s each on 16 vCPUs (AMD EPYC).", "r²SCAN single point, in the DFT code, 5 runs (2 to 216 atoms): 6 to 454 s each on 16 vCPUs (AMD EPYC, Intel Xeon).", "r²SCAN single point, in the DFT code (215 atoms): 230 s on 60 vCPUs (Intel Xeon).", "HSE06 single point, in the DFT code, 3 runs (2 to 64 atoms): 10 to 282 s each on 16 vCPUs (AMD EPYC).", "RPA+ single point, in the DFT code, 4 runs (2 to 64 atoms): 31 to 3,726 s each on 32 vCPUs (Intel Xeon).", "RPA+ single point on r²SCAN's orbitals, in the DFT code (63 atoms): 1,824 s on 32 vCPUs (AMD EPYC).", "RPA+ single point on HSE06's orbitals, in the DFT code (63 atoms): 2,515 s on 32 vCPUs (AMD EPYC).", "CCSD(T) within RPA+ single point, in the DFT code (64 atoms): 2,793 s on 60 vCPUs (AMD EPYC).", "CCSD(T) within RPA+ single point on HSE06's orbitals, in the DFT code, with no result (63 atoms): 4,558 s on 60 vCPUs (Intel Xeon).", "CCSD(T) within RPA+ single point on HSE06's orbitals, in the DFT code (63 atoms): 2,978 s on 60 vCPUs (AMD EPYC).", "CCSD(T) within RPA+ single point, in the DFT code (2 atoms): 87 s on 32 vCPUs (Intel Xeon)."]}